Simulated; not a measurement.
{"property": "adsorption energy", "adsorbate": "aniline", "adsorbate_name": "aniline", "adsorbate_formula": "C6H7N", "surface": "Pt(111), with a quarter layer of O in fcc hollows (2×2)", "series": ["Adsorption of aniline on metals with adsorbed O, changing the metal, with its usual cover of O"], "definition": "The energy of the slab with one adsorbate, less those of the relaxed clean slab and the free adsorbate, so that a negative one means binding. It has no zero-point, thermal or spin–orbit term.", "method": "Plane-wave PAW DFT, with a dipole correction and Gaussian smearing of 0.2 eV, extrapolated to none. r²SCAN+rVV10 relaxed the slabs at a cutoff of 570 eV with a shifted 2×2 mesh, and their energies are single points with a Γ-centred 3×3 mesh. rev-vdW-DF2 and vdW-DF2 each relaxed the lowest structure and its references again, with no search of its own (so a looser form may be lower in it) and with the slab scaled to its own lattice, at 510 eV (570 for vdW-DF2). The free adsorbate is in a box, at Γ with 0.01 eV of smearing, relaxed from a conformer that the learned potential OrbMol chose. The DFT code's cutoffs are the middle of a smooth edge, and its single points have its search for lower electronic states. The slab's runs have no spin.", "slab": "The slab was cut from the bulk crystal, with 4 atomic layers. The lowest 2 are held at the bulk's places. Its cell has 64 Pt and 4 O, and one adsorbate on one side, which is 0.94 per nm².", "search": "The learned potential PET-MAD with D3 and another learned potential proposed poses from 240 starts and 64 further moves. DFT took a few steps in 10 trials, and went on to relax 2. The search was for the whole molecule, and didn't look for its reactions, whose products may lie much lower. Starts were put in contact, so a barrier may lie between the gas and a structure here.", "known_errors": "This sort of face wasn't checked against measurements. On others r²SCAN+rVV10 mostly bound small adsorbates too strongly, with mean errors of 23% for atoms, radicals and CO on bare metals, 31% for other molecules there and 41% on bare conducting compounds. Against the RPA on its own structures, on Cu, Ru, Mo and TiN, r²SCAN+rVV10 bound molecules more strongly by 0.42 eV on average (44%, in 38 cases), and atoms and radicals by 0.45 eV (12%, in 17). rev-vdW-DF2 did so by 21% and 13%. In 70 random cases, two searches that were at least as thorough as this one differed by over 0.05 eV in five (by up to 1.2 eV, or about 50%), and in a sixth only one of them found a minimum with the molecule whole. So a lower structure is missed in a few per cent or more. In 25 cases, 1.3 to 2 times the area moved the energy by 0.02 eV on average (1%), and 0.19 at most. On ten metallic faces two more held layers moved CO's and O's energies by 0.06 eV on average (2%), and by 0.13 at most.", "adsorption_energy_eV": {"r²SCAN+rVV10": -2.03, "rev-vdW-DF2": -1.69, "vdW-DF2": 0.24}, "agreement": "The functionals disagree on the sign, which is negative only in r²SCAN+rVV10 and rev-vdW-DF2. They span 2.27 eV, or 112% of r²SCAN+rVV10's value.", "in_r²SCAN+rVV10": {"geometry": {"about": "A bond here is a distance within 0.4 Å of the sum of two covalent radii, or 0.3 Å with H.", "binding": "4 of its C are each bonded to 1 Pt of the surface; 2 of its C are each bonded to 1 O of the surface; its N is bonded to 1 Pt of the surface. Within the slab 4 Pt–O bonds opened.", "bonds_to_the_surface": {"adsorbate C (which had bonds to 2 C and 1 N) to surface Pt (which had 1 O among its neighbours)": {"ang": [2.05], "bond_index_ICOBI": [0.59]}, "adsorbate C (which had bonds to 2 C and 1 H) to surface Pt (which had 1 O among its neighbours)": {"ang": [2.08], "bond_index_ICOBI": [0.57]}, "adsorbate C (which had bonds to 2 C and 1 H) to surface O (which had bonds to 3 Pt)": {"ang": [1.39, 1.39], "bond_index_ICOBI": [1.01, 1.01]}, "adsorbate C (which had bonds to 2 C and 1 H) to surface Pt": {"ang": [2.18, 2.29], "bond_index_ICOBI": [0.43, 0.29]}, "adsorbate N (which had bonds to 1 C and 2 H) to surface Pt": {"ang": [2.24], "bond_index_ICOBI": [0.31]}}, "height_of_its_lowest_C_over_the_outermost_O_ang": 0.3, "its_most_changed_bonds_free_and_adsorbed_ang": {"C–C": [[1.399, 1.55], [1.399, 1.539], [1.386, 1.525], [1.386, 1.524]], "C–N": [[1.39, 1.472]], "C–H": [[1.085, 1.112], [1.085, 1.11], [1.084, 1.091], [1.082, 1.086]]}, "largest_move_in_the_slab_but_for_H_ang": {"O": 2.48}, "shortest_distance_to_its_periodic_images_ang": 5.63}, "parts_of_the_energy_eV": {"straining_the_slab": 5.01, "straining_the_adsorbate": 6.94, "between_its_periodic_images_without_the_slab": 0.01, "joining_the_two_in_those_shapes": -13.99}, "rVV10's_term_within_the_whole_eV": -0.86, "bader_charges_e": {"net_on_the_adsorbate's_atoms": 1.37, "at_its_closest_bonds_before_and_after": {"adsorbate C (which had bonds to 2 C and 1 N)": [0.42, 0.24], "surface Pt (which had 1 O among its neighbours)": [0.24, 0.09], "surface O (which had bonds to 3 Pt)": [-0.74, -0.99], "adsorbate N (which had bonds to 1 C and 2 H)": [-1.15, -1.03]}}, "dipole_of_the_free_adsorbate_debye": 1.7, "work_function_clean_and_covered_eV": [5.89, 4.6], "d_band_centre_of_the_clean_site_from_the_fermi_level_eV": {"Pt": -2.85}, "other_relaxed_structures": [{"binding": "4 of its C are each bonded to 1 Pt of the surface; 2 of its C are each bonded to 1 O of the surface. Within the slab 4 Pt–O bonds opened.", "closest_bonds": ["adsorbate C (which had bonds to 2 C and 1 H) to surface Pt (which had 1 O among its neighbours), 2.09 Å", "adsorbate C (which had bonds to 2 C and 1 H) to surface O (which had bonds to 3 Pt), 1.40 Å"], "energy_from_the_same_zero_eV": -1.99}], "structure": {"about": "In Å, from the slab's nearest atom, with z along the outward normal.", "cell_ang": [[11.102, 0.0, 0.0], [-5.551, 9.615, 0.0], [0.0, 0.0, 29.0]], "adsorbate": ["N -2.56 0.80 -0.02", "C -1.55 1.86 -0.18", "C -1.89 3.26 0.39", "C -0.70 4.18 0.21", "C 0.63 3.70 0.13", "C 0.93 2.26 0.00", "C -0.22 1.33 0.37", "H -2.22 0.05 0.58", "H -3.47 1.15 0.26", "H -2.05 3.15 1.48", "H -0.86 5.18 0.61", "H 1.44 4.36 0.39", "H 1.86 1.98 0.48", "H -0.30 1.31 1.47"], "nearest_atoms_of_the_slab": ["O 0.00 0.00 0.00", "O -3.06 3.85 -0.10", "Pt -1.43 2.11 -2.21", "Pt 1.32 2.12 -2.04", "Pt -0.13 4.50 -1.88", "Pt -2.82 -0.18 -2.02", "O -5.62 1.35 -0.93", "O 2.74 6.15 -0.91", "Pt -4.25 2.19 -2.23", "Pt 2.74 4.52 -2.13", "Pt 0.02 -0.29 -2.01", "Pt -2.89 4.55 -2.01", "Pt -1.49 6.93 -2.07", "Pt 4.03 2.18 -2.10", "Pt -5.64 -0.35 -2.02", "Pt 1.26 6.97 -2.03", "Pt 2.74 -0.29 -2.14", "Pt -1.36 -2.60 -2.06", "Pt -4.18 6.95 -2.09"]}}, "as_the_other_functionals_relaxed_it": {"rev-vdW-DF2": {"lattice_longer_by_percent": 0.7, "bond_from_its_C_to_Pt_ang": 2.07}, "vdW-DF2": {"lattice_longer_by_percent": 4.9, "binding": "2 of its C are each bonded to 1 O of the surface; 3 of its C are each bonded to 1 Pt of the surface. Within the slab 4 Pt–O bonds opened.", "bond_from_its_C_to_O_ang": 1.42}}, "orbital_levels_from_the_vacuum_eV": {"about": "An empty level within 1.2 eV of the vacuum is left out.", "r²SCAN+rVV10": {"free_adsorbate": {"highest_filled": -5.13}}}, "runs_below": "They are those on the slab with its adsorbate, and any that ran out of memory. The references' had like inputs, and are left out with their warnings. The first steps were stopped after six on purpose, which the DFT code can call a failure.", "run_times": ["relaxations with a learned potential, and not DFT (82 atoms): 29 s on one shared H100.", "search for poses with the learned potential PET-MAD-S 1.6.0 and D3 (82 atoms): 1,085 s on 16 vCPUs (AMD EPYC).", "r²SCAN+rVV10 first steps from several poses in the DFT code, 3 runs (82 atoms): 527 to 1,652 s each on 8 vCPUs (AMD EPYC, Intel Xeon).", "r²SCAN+rVV10 relaxation, 2 runs (82 atoms): 321 to 427 s each on 8 vCPUs (Intel Xeon).", "r²SCAN+rVV10 single point, 2 runs (82 atoms): 542 to 904 s each on 8 vCPUs (AMD EPYC).", "rev-vdW-DF2 relaxation (82 atoms): 153 s on 8 vCPUs (Intel Xeon).", "rev-vdW-DF2 single point (82 atoms): 133 s on 8 vCPUs (AMD EPYC).", "vdW-DF2 relaxation (82 atoms): 464 s on 8 vCPUs (Intel Xeon).", "vdW-DF2 single point (82 atoms): 84 s on 16 vCPUs (AMD EPYC)."]}